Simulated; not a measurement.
{"fragment": "C2", "formula": "C2", "covered_by": "Al*, 16 in the cell, or 15.6 a nm²", "face": "IrAl(110)", "about": "Part of a network of reactions for the thermal atomic layer deposition of IrAl on itself. The slab was cut from the crystal at rev-vdW-DF2's lattice (a = 3.006 Å), and is 6.5 Å thick, with its lowest 50% of atoms held and Al and Ir outermost. In rev-vdW-DF2 it had the lowest surface energy, by only 1 to 3%, of 8 endings of 5 low-index faces that aren't polar, each in its smallest cell, at chemical potentials midway between those of the film's equilibria with its two neighbouring solids. In rev-vdW-DF2's tests of this slab with Cl, CO and an adatom, a finer k-mesh than the energies' moved an energy of adsorption by up to 0.04 eV (2.2%), a wider cell (where the site was the same) by 0.02 eV (1.0%), and more held layers by 0.08 eV (4.1%), where the percentages are of those energies' mean size.", "method": "Plane-wave PAW DFT in our DFT code. rev-vdW-DF2 made the structures and vibrations, from starts that learned potentials proposed, and r²SCAN+rVV10, optB88-vdW and RPBE are single points on those structures. optB88-vdW is close kin to rev-vdW-DF2, so their agreement shows little. RPBE has no dispersion, so it binds large fragments too weakly, to the slab and to each other. A star marks what is adsorbed. Energies are electronic, with no zero-point energy unless they say so. PET-MAD ran with D3 dispersion. The slab is Al32Ir32, with its lowest 32 atoms held, in a cell of 1.02 nm² by 22.5 Å, with a dipole correction. Its k-mesh is 2×2 shifted for structures and 3×3 for energies, which are extrapolated from a Gaussian smearing of 0.2 eV. Each energy had a search for lower electronic states. rev-vdW-DF2's also tested for a magnet, and the other methods have spin only where it found one. In a bond or a structure the slab's atoms are marked (s) and the layer's (l), and z is from the slab's highest atom under the layer alone. Atoms count as bonded within 1.22 times the sum of their covalent radii plus 0.1 Å, and hollows of different stacking aren't told apart. Wavenumbers are with the slab held still, so by the reduced mass the stretch of a bond to one of its atoms is too low, by up to about half where that atom is much the lighter. The layer is held still too, so the stretch of a heavy atom's bond to one of its light atoms can be several times too low. The layer serves as the surface. Its atoms stay near their places in the lowest arrangement found in which all touch the slab, and none of the slab's moves by over about 1.8 Å. Each energy is taken against that layer alone. Whatever the equation names is added to the whole layer. Whether such a layer would form, or last at a process's temperature, isn't tested here.", "the_layer_alone_in_rev-vdW-DF2": {"copies_by_their_bonds": {"Al to 1 Al and 2 Ir": 8, "Al to 2 Al and 1 Ir": 8}, "contacts_of_bonding_length_between_copies": {"Al–Al": 48}}, "known_errors": ["Against 9 binding energies of H, O and small molecules on Ru, Rh and Ir, derived from measurements, the mean absolute error was 0.33 eV (29% of the mean size) in rev-vdW-DF2, 0.49 (43%) in r²SCAN+rVV10, 0.33 (29%) in optB88-vdW and 0.29 (25%) in RPBE. In rev-vdW-DF2, all of them were too strong. RPBE's error is mostly that of NH₃ and two alkanes, which it binds too weakly or not at all. In rev-vdW-DF2, 7 differences between them of over 0.2 eV (0.61 on average) were 25% off, and 100% had the right sign. So rev-vdW-DF2 missed our pass mark (0.2 eV and 25%, with differences under 50% off and 85% right in sign). Trends between faces are barely tested. No measured case had a halogen, a precursor or a large ligand, or was on Mo or a compound.", "No measured case had B, Si, P, a bare cluster or a C–C scission, and the error in an energy of formation grows with each atom.", "That check is of clean faces. Among spectators only two values were checked, water's binding among O on Ru and CO's barrier to burning among O on Rh (with 0.44 of a layer, against the measured 0.5), and the mean absolute error was 0.18 eV (20% of the mean size) in rev-vdW-DF2, 0.33 (37%) in r²SCAN+rVV10, 0.18 (21%) in optB88-vdW and 0.27 (30%) in RPBE. These are too few for a pass.", "A lower arrangement may exist. A fragment that is no step's reactant has seldom had such a start.", "Of 161 random states and tops on covered faces, a search twice as long from another seed found one lower by over 0.1 eV for 29 (18%), by 1.12 eV at most, and only a higher one for 25. It found one for 1 of the 2 that had none.", "In 14 random cases with no spin in the narrower cells, VASP's r²SCAN+rVV10 gave the saddles' heights over their two ends within 0.008 eV of this program's on average (1.0% of their mean size), and 0.04 eV at worst."], "search": "The learned potential PET-MAD relaxed 40 starts, and then 16 changes to the lowest. Another learned potential relaxed the lowest again, with more starts. DFT relaxed 3 of the proposed structures.", "reaction": "2 CH4(g) → C2* + 4 H2(g)", "its_energy_eV": {"covered": {"rev-vdW-DF2": 4.31, "r²SCAN+rVV10": 4.4, "optB88-vdW": 4.24, "RPBE": 4.75, "range": "0.51 eV, 12% of their mean size (0.16 eV without RPBE)", "signs": "agree"}, "clean": {"rev-vdW-DF2": 3.51, "r²SCAN+rVV10": 3.7, "optB88-vdW": 3.53, "RPBE": 4.15}}, "rise_from_the_clean_face_eV": {"rev-vdW-DF2": 0.8, "r²SCAN+rVV10": 0.7, "optB88-vdW": 0.71, "RPBE": 0.61, "range": "0.19 eV, 27% of their mean size (0.10 eV without RPBE)", "signs": "agree"}, "in_rev-vdW-DF2": {"bonded": "C to 3 Al (×2)", "bonded_on_the_clean_face": "C to 2 Al and 1 Ir (×2)", "bonds_to_the_slab_Å": {"C1–Al(l)": [2.03, 2.13, 2.21], "C2–Al(l)": [2.02, 2.13, 2.33]}, "own_bonds_Å": {"C1–C2": 1.3}, "bader_charge_e": "not given, as its basins were doubtful", "work_function_eV": {"the_layer_alone": 4.38, "with_it": 4.31}, "wavenumbers_cm-1": "261 313 363 383 433 1573", "structure_Å": "C1 0.00 0.00 3.36; C2 1.06 0.73 3.55; Al(l) 1.50 -1.11 2.19; Al(l) -0.08 1.63 1.99; Al(l) -1.22 -0.98 2.06; Al(l) 2.61 1.47 2.50"}, "doubts": ["Some of these results are doubtful; see the notes after them."], "notes_on_the_results": {"doubts": ["C2* moves distant atoms of the slab or the layer by up to 1.37 Å, so its energy may include a change of the face itself."]}, "run_times": ["a search for a fragment's layers with the learned potential PET-MAD (84 atoms): 885 s on 16 vCPUs (AMD EPYC).", "anneals by molecular dynamics, and relaxations with a learned potential, and not DFT (80 atoms): 128 s on one shared H100.", "relaxations with a learned potential, and not DFT, 2 runs (80 to 82 atoms): 1 to 6 s each on one shared H100.", "rev-vdW-DF2 relaxation of a slab in our DFT code, 7 runs (80 to 82 atoms): 38 to 145 s each on 16 vCPUs (AMD EPYC, Intel Xeon).", "rev-vdW-DF2 single point on a slab in our DFT code, with a search for lower electronic states, 3 runs (80 to 82 atoms): 15 to 361 s each on 16 vCPUs (AMD EPYC, Intel Xeon).", "a search for a fragment's poses with the learned potential PET-MAD (82 atoms): 219 s on 16 vCPUs (Intel Xeon).", "r²SCAN+rVV10 single point on a slab in our DFT code, with a search for lower electronic states, 2 runs (80 to 82 atoms): 122 to 139 s each on 16 vCPUs (AMD EPYC, Intel Xeon).", "optB88-vdW single point on a slab in our DFT code, with a search for lower electronic states, 2 runs (80 to 82 atoms): 38 to 126 s each on 16 vCPUs (AMD EPYC, Intel Xeon).", "RPBE single point on a slab in our DFT code, with a search for lower electronic states, 2 runs (80 to 82 atoms): 29 to 35 s each on 16 vCPUs (AMD EPYC, Intel Xeon).", "rev-vdW-DF2 force constants of an adsorbate by finite differences in our DFT code (82 atoms): 318 s on 16 vCPUs (Intel Xeon)."]}